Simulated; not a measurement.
{"formula": "ZrCo6Zn5", "space_group": "Cmmm", "property": "orbital make-up of the electronic states", "method": {"name": "r²SCAN, with Löwdin's projections of the states", "program": "our DFT code", "known_error": "In our tests on 61 crystals, our DFT code and VASP agreed within 0.05 eV on a centre and 1 point on a share nine times in ten, but another choice of orbitals often changes a share by 10 to 60% of itself, and typically moves a centre by 0.1 eV, or by 0.3 for an early metal's d and 0.7 for a metal's p."}, "notes": ["Our DFT code projects the states on free atoms' orbitals, made orthogonal by Löwdin's method, and our own script averages over energy, so counts and shares are approximate.", "A shell's centre is the mean energy of the middle 80% of its filled states, over all its element's atoms, and its marks are the means around their 10% and 90% points. Its count includes its share of the bonds, so a formally empty shell has one too.", "In our tests against measurement (in arXiv:1505.05245 and arXiv:2007.11150), r²SCAN put the d states of Zn and Cd 1.6 to 3.2 eV too high.", "Energies are from the Fermi level, and states are counted down to −12 eV, or −17 for Zr 4d and Zn 3d. A shell may have gaps between its marks, so its centre is a mean and needn't be a level. Weight in a distant band can pull a mark far out, and the centre too.", "Densities of states are of both spins, and are converged to about 5%, except beside narrow peaks and in dips. Those at the Fermi level are averaged over about 0.1 eV, so beside a steep edge they take in its tail.", "The rest of the states lies in shells that aren't named, such as most elements' outer s, or in no orbital, as between the atoms. Most metals' empty p shells aren't projected on, so their neighbours' counts and shares take in part of that weight.", "The remaining notes are on the crystal's structure and ground state.", "r²SCAN puts the magnetic metals Cr, Fe and Co too low in energy beside many of their compounds, so one that has been made can seem unstable, most of all where that element is among its competing phases.", "r²SCAN can give a metal moments that are too large, or that the real one lacks, and can choose the wrong order."], "structure": {"cell": {"a": 4.169, "b": 12.508, "c": 5.832}, "sites": [["Zr", "2a", 0, 0, 0], ["Co", "4l", 0, 0.5, 0.2611], ["Co", "8n", 0, 0.1741, 0.2586], ["Zn", "2d", 0, 0, 0.5], ["Zn", "4i", 0, 0.3357, 0], ["Zn", "4j", 0, 0.3398, 0.5]], "relaxed_in": "r²SCAN", "starting_structure": "a guess, made by putting other elements into a known structure and scaling its cell"}, "values": {"filled_shells": {"Zr 4d": {"electrons_per_atom": 3.6, "centre_eV": -2.44, "lower_mark_eV": -5.6, "upper_mark_eV": -0.7}, "Co 3d": {"electrons_per_atom": 8.0, "centre_eV": -1.89, "lower_mark_eV": -3.6, "upper_mark_eV": -0.6}, "Zn 3d": {"electrons_per_atom": 9.9, "centre_eV": -7.18, "lower_mark_eV": -7.5, "upper_mark_eV": -6.7}}, "states_at_the_fermi_level_per_eV_per_atom": 0.56, "mean_states_per_eV_per_atom_in_ranges_from_the_fermi_level": {"−1.5 to 0 eV": 1.27, "−0.3 to 0 eV": 0.63, "0 to 0.3 eV": 0.48, "0 to 1.5 eV": 0.46}, "shares_at_the_fermi_level_percent": {"Co 3d": 72, "Zr 4d": 4, "Zn 3d": 2, "the rest": 22}, "states_at_the_fermi_level_per_eV_per_atom_of_its_element": {"Zr 4d": 0.25, "Co 3d": 0.8, "Zn 3d": 0.024}}, "ground_state": {"method": "r²SCAN", "program": "our DFT code", "energy_above_hull_meV_per_atom": 147, "magnetic_order": "antiferromagnetic"}, "notes_on_the_results": {"notes": ["Within 1.5 eV of the Fermi level the density of states, per eV and atom and averaged over about 0.1 eV, is highest (1.73) at −0.75 eV. Within 1.5 eV of the Fermi level it is lowest (0.34) at +0.45 eV."]}, "run_times": {"this_property": ["Our DFT code, r²SCAN single point with density of states (24 atoms, 162 k-points, 1,056-point k-mesh for the density of states, spin-polarised): 2.4 min on 16 vCPUs (AMD EPYC)."]}}